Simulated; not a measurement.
{"material": "amorphous SiO₂/largely crystalline HfO₂ with an oxide layer of 75% V and 25% Nb", "family": "dipole layers between amorphous silica and largely crystalline hafnia", "design": {"dopant": "V", "codopant": "Nb", "share": 25}, "added_cations_1e14_per_cm2": {"Nb": 1.81, "V": 5.44}, "method": "Learned potentials made this structure. NEP89 quenched the two films, and PET-MAD relaxed them, and then, with every mass set to 25 u, melted the middle of the stack at 5000 K, held it at 3200 K for 4.5 ps, cooled it to 1400 K in 9 ps and then to 100 K, and relaxed it. r²SCAN at 500 eV (PAW, Γ point, dipole correction) then relaxed it for up to 12 steps, towards 0.12 eV/Å. Atoms tagged 0 stayed where the potentials put them, and those tagged 2 moved as one body. The undoped stacks' and crystalline oxides' values were calculated beforehand in the DFT code, with the same PAW files. A threshold shift is the vacuum step of a blank, which is the same stack with a layer of HfO₂, less this stack's.", "check_against_measurements": "This method missed its check: for six elements, differences between mean shifts were 0.32 V off, where 0.25 was allowed and predicting no change gives 0.44. That supports a large change's direction, and not its size. The other quantities are unchecked. No measured shift was compared for Nb. No measured shift was compared for V.", "limits": "There is no silicon channel, gate metal or fixed charge, and the layer was put at the interface by hand. The potentials have no explicit long-range electrostatics. PET-MAD's energies favour large dipoles more than r²SCAN's do, so it probably exaggerates differences between layers. The slab's free faces can set its gap. The melt's height is fixed by an assumed volume for each oxide, which the added thickness mostly repeats.", "note": "This is one small glass. Its step scatters from glass to glass by 0.6 to 1.2 V, depending on the layer, so only the mean of many is a prediction. A state's shares are as the DFT code divides it among the atoms, and another division would give other shares.", "zero_of_the_shifts": "The blank only adds HfO₂ to HfO₂, which should shift nothing, yet its vacuum step lies 0.26 ± 0.05 V from that of the stack with no layer, for an unknown cause. So the zero of these shifts is unsure by about that much, and those from the blank were mostly more negative than the measured ones.", "threshold_shift_of_all_cells_V": {"mean": -0.271, "standard_error": 0.072, "cells": 125, "mean_from_the_stack_with_no_layer": -0.012}, "r2SCAN": {"vacuum_step_hafnia_less_silica_eV": -1.773, "slab_gap_eV": 2.744, "highest_filled_state_shares": {"Si": 0.0, "O": 0.95, "Hf": 0.05, "Nb": 0.0, "V": 0.0}, "lowest_empty_state_shares": {"Si": 0.0, "O": 0.27, "Hf": 0.02, "Nb": 0.01, "V": 0.7}, "threshold_shift_V": -0.309, "largest_force_left_eV_per_angstrom": 0.508, "dopants": {"Nb": {"effective_coordination_number": 4.04, "oxygen_bond_angstrom": 1.881, "share_of_its_oxygens_on_Si": 0.25, "share_of_its_oxygens_on_Hf": 0.38}, "V": {"effective_coordination_number": 3.7, "oxygen_bond_angstrom": 1.708, "share_of_its_oxygens_on_Si": 0.27, "share_of_its_oxygens_on_Hf": 0.36}}, "Si_O_Si_bridges": 44, "oxygens_on_one_Si": 8, "O_O_bonds": 0}, "structure_from_the_learned_potentials": {"cell_angstrom": [10.5, 10.5, 30.0], "elements": "Si Si Si O O Si O Si O O O O O Si O Si O Si O O O Si O O Si O O O O O Si Si Si O Si Si O Si O O O O Si O Si O O O O O Si Si O O O Si Si O O O Si O O Si O O O O O O O O Hf O O O Hf O O O O O O O O O O O Hf Hf O O O O Hf O Hf Hf Hf Hf Hf O O O O Hf O Hf O Hf Hf O O O O Hf O O Hf O Hf Hf Hf O O Hf Hf O Hf Hf O O O O Hf O O O O O O O O O O O O Nb O V O O O V O O O V O O V O O O O O O Nb O V O V", "tags": "1000001001111010101000100000111111001100000110100011111111101111011010001222122122122221111112211121212112121222112111222112211122122121112212211111111111111111111111111111", "positions_angstrom": [[4.194, 6.218, 11.831], [4.351, 6.326, 8.803], [2.448, 8.462, 7.954], [2.838, 4.144, 6.114], [7.627, 9.33, 5.256], [5.653, 1.527, 7.704], [5.176, 0.763, 9.021], [7.677, 0.293, 5.951], [6.146, 0.677, 6.384], [1.937, 3.959, 10.537], [7.681, 7.521, 12.119], [3.791, 6.397, 10.287], [3.993, 7.665, 12.58], [7.079, 5.138, 6.057], [7.732, 9.194, 14.051], [1.261, 4.443, 6.364], [2.524, 2.345, 12.41], [0.442, 7.311, 6.305], [4.378, 9.296, 10.595], [1.574, 8.473, 6.571], [0.241, 3.421, 5.563], [9.214, 2.897, 5.879], [8.282, 4.91, 12.07], [8.537, 1.519, 5.22], [8.112, 7.9, 5.886], [5.745, 7.101, 8.645], [7.882, 7.853, 7.507], [10.353, 6.924, 7.756], [9.851, 3.94, 10.079], [0.546, 0.814, 11.527], [0.177, 7.442, 9.276], [9.48, 1.062, 11.202], [7.328, 6.08, 11.494], [0.65, 6.126, 10.052], [7.291, 6.694, 8.496], [4.309, 4.074, 6.793], [5.437, 9.981, 12.771], [6.252, 9.858, 14.136], [3.362, 9.729, 8.302], [4.557, 2.524, 7.105], [8.149, 4.062, 5.495], [8.451, 0.153, 7.369], [8.473, 1.536, 8.237], [9.495, 8.219, 10.077], [3.927, 10.457, 9.582], [7.405, 5.312, 7.648], [1.398, 8.485, 9.194], [3.285, 7.091, 7.868], [7.002, 2.208, 8.307], [9.685, 7.836, 5.452], [4.109, 9.238, 12.184], [9.451, 3.878, 11.65], [7.781, 6.236, 9.944], [3.242, 5.075, 12.428], [8.933, 2.38, 11.968], [2.152, 0.947, 11.705], [8.598, 8.53, 15.28], [9.174, 1.178, 9.633], [2.796, 10.163, 12.518], [4.376, 4.826, 8.227], [2.068, 3.922, 12.235], [5.778, 5.776, 11.84], [7.658, 1.226, 17.527], [0.785, 4.569, 9.589], [0.984, 4.418, 7.984], [2.831, 0.927, 10.234], [10.362, 7.95, 17.282], [9.368, 2.627, 7.477], [5.349, 8.733, 14.933], [7.318, 6.586, 5.322], [1.026, 5.926, 5.726], [5.529, 4.662, 5.867], [1.595, 9.961, 20.705], [3.867, 6.39, 22.957], [6.354, 1.143, 24.716], [3.867, 9.889, 22.959], [6.813, 2.918, 20.698], [6.396, 6.39, 22.76], [1.149, 6.386, 22.781], [5.292, 4.592, 21.13], [6.353, 4.641, 24.714], [3.555, 1.136, 24.777], [5.342, 1.182, 21.084], [8.794, 8.137, 24.78], [1.109, 4.636, 24.737], [6.354, 8.146, 24.71], [9.124, 2.883, 22.965], [8.378, 2.954, 19.265], [6.806, 9.874, 20.694], [4.143, 8.29, 19.336], [5.282, 8.144, 21.094], [7.861, 1.121, 20.813], [2.597, 8.085, 20.775], [6.396, 9.897, 22.756], [2.406, 6.387, 24.36], [2.65, 1.158, 20.98], [1.404, 6.431, 20.752], [9.27, 4.765, 19.406], [10.241, 1.134, 23.26], [9.165, 1.123, 19.144], [7.647, 9.888, 24.344], [0.021, 8.161, 21.163], [1.151, 9.888, 22.779], [0.481, 3.271, 18.86], [0.063, 4.551, 21.137], [2.406, 2.885, 24.36], [6.823, 3.627, 15.97], [10.238, 4.634, 23.262], [7.822, 4.723, 20.906], [7.647, 6.387, 24.347], [2.406, 9.887, 24.361], [9.123, 9.886, 22.963], [0.413, 9.566, 19.069], [7.547, 8.666, 16.578], [6.398, 2.886, 22.757], [1.464, 2.878, 20.647], [2.91, 2.721, 19.137], [0.097, 1.174, 20.773], [7.646, 2.884, 24.346], [3.554, 8.137, 24.776], [4.985, 4.639, 23.241], [4.192, 4.502, 19.289], [6.596, 6.393, 20.657], [1.151, 2.881, 22.778], [3.869, 2.888, 22.961], [9.274, 8.037, 19.514], [4.23, 1.104, 19.36], [2.588, 4.812, 20.511], [4.984, 8.141, 23.238], [4.986, 1.139, 23.24], [6.342, 6.227, 15.947], [1.11, 8.138, 24.737], [8.793, 4.634, 24.778], [0.092, 6.366, 19.298], [10.24, 8.137, 23.262], [1.682, 9.822, 16.356], [8.009, 6.466, 19.122], [2.375, 7.56, 18.204], [1.11, 1.139, 24.737], [8.796, 1.134, 24.779], [9.26, 4.22, 14.578], [9.124, 6.386, 22.968], [3.553, 4.638, 24.775], [2.946, 10.009, 19.074], [1.949, 3.997, 14.126], [10.275, 8.293, 12.678], [0.656, 4.014, 16.31], [8.096, 5.134, 15.755], [0.392, 1.742, 14.681], [0.454, 3.548, 14.698], [5.037, 6.334, 19.254], [5.47, 9.888, 19.216], [10.211, 0.982, 17.246], [6.005, 7.855, 16.274], [8.324, 9.788, 19.184], [8.619, 10.308, 11.744], [9.793, 9.668, 15.324], [0.379, 0.415, 15.866], [0.347, 4.087, 12.507], [2.204, 2.008, 16.699], [1.892, 3.342, 17.534], [8.814, 6.943, 15.125], [8.915, 4.921, 17.3], [4.792, 1.35, 17.333], [3.14, 4.534, 17.48], [6.345, 0.77, 14.906], [7.815, 8.096, 20.984], [6.344, 1.835, 16.497], [4.854, 8.075, 17.408], [9.036, 8.6, 11.748], [5.534, 2.985, 19.132], [1.248, 8.712, 17.698]]}, "structure_after_r2SCAN": {"cell_angstrom": [10.5, 10.5, 30.0], "elements": "Si Si Si O O Si O Si O O O O O Si O Si O Si O O O Si O O Si O O O O O Si Si Si O Si Si O Si O O O O Si O Si O O O O O Si Si O O O Si Si O O O Si O O Si O O O O O O O O Hf O O O Hf O O O O O O O O O O O Hf Hf O O O O Hf O Hf Hf Hf Hf Hf O O O O Hf O Hf O Hf Hf O O O O Hf O O Hf O Hf Hf Hf O O Hf Hf O Hf Hf O O O O Hf O O O O O O O O O O O O Nb O V O O O V O O O V O O V O O O O O O Nb O V O V", "tags": "1000001001111010101000100000111111001100000110100011111111101111011010001222122122122221111112211121212112121222112111222112211122122121112212211111111111111111111111111111", "positions_angstrom": [[4.182, 6.149, 11.863], [4.351, 6.326, 8.803], [2.448, 8.462, 7.954], [2.838, 4.144, 6.114], [7.627, 9.33, 5.256], [5.653, 1.527, 7.704], [5.197, 0.724, 9.006], [7.677, 0.293, 5.951], [6.146, 0.677, 6.384], [2.028, 3.882, 10.334], [7.721, 7.473, 12.211], [3.817, 6.332, 10.307], [3.93, 7.59, 12.592], [7.079, 5.138, 6.057], [7.658, 8.883, 14.485], [1.261, 4.443, 6.364], [2.429, 2.373, 12.434], [0.442, 7.311, 6.305], [4.493, 9.365, 10.741], [1.574, 8.473, 6.571], [0.241, 3.421, 5.563], [9.214, 2.897, 5.879], [8.348, 4.887, 12.095], [8.537, 1.519, 5.22], [8.112, 7.9, 5.886], [5.745, 7.101, 8.645], [7.882, 7.853, 7.507], [10.353, 6.924, 7.756], [9.88, 3.922, 10.088], [0.601, 0.715, 11.47], [0.194, 7.422, 9.286], [9.531, 1.044, 11.233], [7.349, 6.045, 11.545], [0.696, 6.104, 10.046], [7.291, 6.694, 8.496], [4.309, 4.074, 6.793], [5.382, 9.699, 13.232], [6.144, 9.481, 14.638], [3.362, 9.729, 8.302], [4.557, 2.524, 7.105], [8.149, 4.062, 5.495], [8.451, 0.153, 7.369], [8.473, 1.536, 8.237], [9.525, 8.17, 10.136], [3.971, 10.416, 9.619], [7.405, 5.312, 7.648], [1.411, 8.469, 9.201], [3.285, 7.091, 7.868], [7.002, 2.208, 8.307], [9.685, 7.836, 5.452], [4.136, 9.187, 12.322], [9.582, 3.908, 11.697], [7.731, 6.24, 9.974], [3.182, 4.99, 12.461], [9.146, 2.386, 12.054], [2.178, 0.917, 11.744], [8.491, 8.215, 15.735], [9.121, 1.181, 9.676], [2.846, 10.174, 12.596], [4.376, 4.826, 8.227], [2.055, 3.897, 11.978], [5.781, 5.733, 11.896], [7.71, 0.995, 18.196], [0.776, 4.558, 9.55], [0.984, 4.418, 7.984], [2.903, 0.905, 10.297], [10.452, 7.704, 18.079], [9.368, 2.627, 7.477], [5.314, 8.283, 15.416], [7.318, 6.586, 5.322], [1.026, 5.926, 5.726], [5.529, 4.662, 5.867], [1.774, 9.789, 21.474], [4.08, 6.224, 23.756], [6.567, 0.978, 25.515], [4.08, 9.724, 23.758], [6.979, 2.75, 21.483], [6.61, 6.224, 23.559], [1.363, 6.22, 23.58], [5.497, 4.452, 21.93], [6.566, 4.476, 25.513], [3.768, 0.97, 25.576], [5.519, 1.009, 21.889], [9.007, 7.972, 25.579], [1.322, 4.471, 25.536], [6.567, 7.981, 25.509], [9.337, 2.717, 23.764], [8.486, 2.769, 19.992], [6.974, 9.694, 21.476], [4.322, 8.134, 20.084], [5.476, 7.994, 21.871], [8.03, 0.952, 21.58], [2.791, 7.897, 21.526], [6.609, 9.731, 23.555], [2.619, 6.221, 25.159], [2.821, 1.007, 21.768], [1.574, 6.261, 21.547], [9.427, 4.575, 20.156], [10.454, 0.969, 24.059], [9.287, 0.952, 19.89], [7.86, 9.722, 25.143], [0.219, 7.993, 21.958], [1.364, 9.722, 23.578], [0.614, 3.118, 19.634], [0.233, 4.37, 21.928], [2.619, 2.72, 25.159], [6.897, 3.263, 16.521], [10.452, 4.469, 24.061], [8.017, 4.544, 21.672], [7.86, 6.222, 25.146], [2.619, 9.721, 25.16], [9.336, 9.72, 23.762], [0.611, 9.317, 19.834], [7.452, 8.403, 17.041], [6.612, 2.72, 23.556], [1.616, 2.711, 21.405], [3.048, 2.572, 19.88], [0.27, 0.982, 21.48], [7.86, 2.718, 25.145], [3.767, 7.971, 25.575], [5.198, 4.474, 24.04], [4.358, 4.348, 20.106], [6.782, 6.231, 21.442], [1.364, 2.716, 23.577], [4.082, 2.723, 23.76], [9.452, 7.859, 20.304], [4.391, 0.962, 20.162], [2.767, 4.64, 21.337], [5.197, 7.975, 24.037], [5.2, 0.974, 24.039], [6.353, 5.899, 16.777], [1.323, 7.973, 25.536], [9.006, 4.468, 25.577], [0.258, 6.168, 20.098], [10.453, 7.972, 24.061], [1.713, 9.585, 17.026], [8.184, 6.295, 19.904], [2.516, 7.395, 18.967], [1.324, 0.973, 25.536], [9.01, 0.968, 25.578], [9.461, 3.907, 15.355], [9.337, 6.221, 23.767], [3.766, 4.473, 25.574], [3.123, 9.861, 19.872], [1.571, 3.769, 14.745], [10.303, 8.238, 12.741], [0.813, 4.147, 17.259], [8.092, 4.805, 16.441], [0.418, 1.341, 15.502], [0.539, 3.224, 15.78], [5.211, 6.19, 20.034], [5.637, 9.733, 19.991], [10.24, 0.613, 17.99], [5.943, 7.542, 16.869], [8.481, 9.602, 19.957], [8.705, 10.284, 11.846], [9.736, 9.264, 15.908], [0.291, 0.01, 16.556], [0.521, 4.29, 12.39], [2.376, 2.124, 17.287], [2.051, 3.342, 18.292], [8.698, 6.616, 15.667], [8.846, 4.693, 18.016], [4.895, 1.195, 18.082], [3.318, 4.522, 18.34], [6.226, 0.324, 15.548], [8.009, 7.924, 21.781], [6.394, 1.47, 17.108], [4.948, 7.985, 18.095], [9.072, 8.555, 11.814], [5.653, 2.801, 19.964], [1.348, 8.48, 18.424]]}, "run_times": ["melt and quench of 2 cells with the learned potential PET-MAD, 64 runs (172 atoms): 3,737 to 7,446 s each on 4 vCPUs (AMD EPYC, Intel Xeon).", "r²SCAN relaxation, 128 runs (172 atoms): 113 to 1,363 s each on 16 vCPUs (AMD EPYC, Intel Xeon).", "HSE06 single point, 4 runs (172 atoms): 660 to 1,230 s each on 16 vCPUs (AMD EPYC, Intel Xeon)."]}